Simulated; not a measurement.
{"formula": "NaCaMgFeSi4O12", "space_group": "C2", "property": "refractive index and optical absorption", "method": {"name": "r²SCAN+U by independent particles, moved to HSE06's gap, without excitons, local fields, phonons or spin–orbit coupling", "program": "dft", "known_error": "We have no test on magnets, and in our tests on 54 other crystals with direct gaps over 1.2 eV, it missed the refractive index measured below the gap by 3% on average."}, "notes": ["In a magnet one shift for all transitions is crude, and those within an ion's own shell, which colour many such crystals, are missing.", "The onsets share the error of HSE06's gap. In our tests on 44 magnetic insulators of 3d metals, HSE06 missed the measured gap, mostly an edge of absorption, by 0.7 eV on average, and was usually too wide.", "The remaining notes are on the crystal's structure and ground state.", "In our tests on oxides, the gap in r²SCAN with a U missed measured ones by 0.5 eV on average, and was about as often too wide as too narrow.", "r²SCAN+U can choose the wrong magnetic order, or give one to a crystal that really has none."], "values": {"refractive_index_at_long_wavelengths": 1.7, "electronic_permittivity": 2.89, "refractive_index_at_589_nm": 1.72, "refractive_index_at_589_nm_by_polarisation": {"at 19° from c": 1.7, "along b": 1.72, "at 36° from a": 1.74}, "birefringence_at_long_wavelengths": 0.033, "birefringence_at_589_nm": 0.036, "abbe_number": 43, "onset_of_direct_absorption_at_1_per_μm_eV": 4.4, "onset_above_band_gap_eV": 0.12, "onset_of_direct_absorption_at_10_per_μm_eV": 4.96, "direct_absorption_at_589_nm_per_μm": 0, "efficiency_of_an_ideal_solar_cell_0.5_μm_thick_by_direct_absorption_percent": 0.0}, "structure": {"cell": {"a": 9.717, "b": 8.857, "c": 5.277, "beta": 106.75}, "sites": [["Na", "2a", 0, -0.0003, 0], ["Ca", "2b", 0, 0.601, 0.5], ["Mg", "2a", 0, 0.3911, 0], ["Fe", "2b", 0, 0.1984, 0.5], ["Si", "4c", 0.2112, 0.8909, 0.515], ["Si", "4c", 0.2117, 0.7075, 0.0199], ["O", "4c", 0.115, 0.2169, 0.882], ["O", "4c", 0.1152, 0.3836, 0.3974], ["O", "4c", 0.1382, 0.548, 0.9336], ["O", "4c", 0.1408, 0.0541, 0.4404], ["O", "4c", 0.1465, 0.7832, 0.2491], ["O", "4c", 0.1509, 0.8117, 0.7453]], "relaxed_in": "r²SCAN+U (U = 2.5 eV on Fe)", "starting_structure": "a calculated one from the Materials Project"}, "ground_state": {"method": "r²SCAN+U", "program": "dft", "energy_above_hull_meV_per_atom": 0, "magnetic_order": "antiferromagnetic"}, "notes_on_the_results": {"notes": ["Every transition is moved up by 1.15 eV, which makes the least direct gap 4.29 eV, as in HSE06. That is also its band gap.", "The transition across r²SCAN+U's least direct gap is forbidden or nearly so: its Kane energy 2|p|²/m is under 0.01 eV. No transition at that point up to 3.0 eV higher has a mean Kane energy of 1 eV.", "Some polarisation reaches 1 per μm at 4.37 eV, and at 4.45 eV all of them do, a spread of 0.08 eV. The first polarisation lies at 19° from a and the last nearly perpendicular to the ab plane, 78° apart.", "Up to 11 eV, the mean ε₂, smoothed by 0.1 eV, has a peak of 0.96 at 6.0 eV."]}, "run_times": {"this_property": ["HSE06 single point with band energies (40 atoms, 16 k-points, bands at 5 k-points, spin-polarised): 2.6 min on 16 vCPUs (Intel Xeon Platinum 8124M).", "r²SCAN+U single point with independent-particle optics (40 atoms, 90 k-points, 45-point k-mesh for the optics, 255 bands, k·p interpolation between the k-points, spin-polarised): 94 s on 16 vCPUs (AMD EPYC).", "r²SCAN+U single point with independent-particle optics (40 atoms, 90 k-points, 1 k-point for the optics, 78 empty bands, spin-polarised): 53 s on 16 vCPUs (AMD EPYC).", "Together these used 82 vCPU-minutes."]}}